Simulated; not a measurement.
{"formula": "BaLaAu2Sb2", "space_group": "P6_3/mmc", "property": "relaxed structure and formation energy", "method": {"name": "r²SCAN+rVV10", "program": "our DFT code", "known_error": "On compounds with a large volume per atom in our tests, it missed measured formation enthalpies by 0.06 eV per atom and volumes by 1.7% on average. Its competing phases and elements may have used any of our builds. Put on one zero, their energies agreed within 0.13 meV per atom in nine of ten, but about one magnetic run in fifty ended in another state."}, "notes": ["A learned potential took the relaxation's first steps, and DFT finished it. No distortion of lower symmetry was looked for, except any that an order of spins or orbitals brings, so the crystal may be unstable against one.", "The values with spin–orbit coupling rest on a further run, with no atom moved. All the others leave it out. In our tests on six compounds, our DFT code and VASP differed by 0.01 eV per atom on average in the coupling's effect on the formation energy.", "The hull is built from a list of measured and predicted phases of these elements, in the same method. Most of those were relaxed by a learned potential and then loosely by DFT, which in a few left the potential's cell as it was.", "In our tests the cohesive energies of 22 transition metals missed by 0.4 eV per atom on average, and a compound carries its elements' errors in proportion.", "The states at the Fermi level are averaged over about 0.1 eV.", "Our list of phases has no other structure of this formula, so none was compared."], "structure": {"cell": {"a": 4.686, "c": 18.089}, "sites": [["Ba", "2a", 0, 0, 0], ["La", "2b", 0, 0, 0.25], ["Au", "4f", "1/3", "2/3", 0.1569], ["Sb", "4f", "1/3", "2/3", 0.6256]], "relaxed_in": "r²SCAN+rVV10", "before_relaxation": {"source": "a calculated one, made by putting other elements into a structure from the Materials Project or the Crystallography Open Database and relaxing it with the learned potential PET-OMat", "space_group": "P6_3/mmc", "cell": {"a": 4.751, "c": 18.114}, "sites": [["Ba", "2a", 0, 0, 0], ["La", "2b", 0, 0, 0.25], ["Au", "4f", "1/3", "2/3", 0.1599], ["Sb", "4f", "1/3", "2/3", 0.6261]]}}, "values": {"formation_energy_eV_per_atom": -1.085, "energy_above_hull_meV_per_atom": 2, "cohesive_energy_eV_per_atom": 4.36, "band_gap_eV": 0.0, "states_at_fermi_level_per_eV_per_atom": 0.38, "unenhanced_sommerfeld_coefficient_mJ_per_K2_per_mol_of_atoms": 0.9, "density_g_per_cm3": 8.82, "volume_Å3_per_atom": 28.66, "magnetic_order": "none", "formation_energy_with_spin_orbit_eV_per_atom": -1.096, "band_gap_with_spin_orbit_eV": 0.0, "states_at_fermi_level_with_spin_orbit_per_eV_per_atom": 0.36, "dimensions_of_bonding": 3, "is_polar": false, "nearest_neighbours_Å": {"Au–Sb": 2.76, "La–Au": 3.19, "Ba–Sb": 3.53}, "neighbours": {"Ba": "6 Sb at 3.53 Å and 6 Au at 3.92 Å", "La": "6 Au at 3.19 Å and 6 Sb at 3.52 Å", "Au": "3 Sb at 2.76 Å, 3 La at 3.19 Å, 1 Au at 3.37 Å and 3 Ba at 3.92 Å", "Sb": "3 Au at 2.76 Å, 3 La at 3.52 Å and 3 Ba at 3.53 Å"}, "lowest_mixture_of_other_formulas": [{"formula": "BaAuSb", "space_group": "P6_3/mmc", "share_of_atoms": 0.5, "formation_energy_eV_per_atom": -1.061, "structure_is_from": "the Materials Project"}, {"formula": "La3Au2Sb3", "space_group": "P6_3/mmc", "share_of_atoms": 0.295, "formation_energy_eV_per_atom": -1.217, "structure_is_by_analogy": true}, {"formula": "La3Au3Sb4", "space_group": "I-43d", "share_of_atoms": 0.14, "formation_energy_eV_per_atom": -1.086, "structure_is_from": "the Materials Project"}, {"formula": "La14Au51", "space_group": "P-6", "share_of_atoms": 0.065, "formation_energy_eV_per_atom": -0.695, "structure_is_from": "the Materials Project"}], "energy_above_that_mixture_meV_per_atom": 2}, "notes_on_the_results": {"notes": ["The formation energy is relative to bcc Ba, double hcp La, fcc Au and rhombohedral Sb.", "No lower state came from starting with parallel spins."]}, "run_times": {"relaxation_and_ground_state": ["The learned potential PET-MAD, first guess at the structure, which DFT may not use (12 atoms): 10 s on 4 vCPUs (Intel Xeon).", "Our DFT code, r²SCAN+rVV10 single point, 5 runs (12 atoms): from 13 s to 22 s (both of those: 128 k-points, spin-polarised, light settings) on 4 vCPUs, summing to 87 s.", "Our DFT code, r²SCAN+rVV10 relaxation (12 atoms, 192 k-points, 5 steps): 28 s on 4 vCPUs (Intel Xeon Platinum 8488C).", "Our DFT code, r²SCAN+rVV10 single point with band energies (12 atoms, 243 k-points, bands at 78 k-points): 79 s on 4 vCPUs (Intel Xeon Platinum 8124M).", "Our DFT code, r²SCAN+rVV10 single point with density of states (12 atoms, 72 k-points, 576-point k-mesh for the density of states): 21 s on 4 vCPUs (Intel Xeon 6975P-C).", "Our DFT code, r²SCAN+rVV10+SOC single point with density of states (12 atoms, 72 k-points, 576-point k-mesh for the density of states): 1.7 min on 4 vCPUs (AMD EPYC).", "Together these used 22 vCPU-minutes."]}}